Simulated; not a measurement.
{"formula": "TeSe2", "space_group": "R-3m", "property": "effective masses", "method": {"name": "r²SCAN+rVV10 without spin–orbit coupling or phonons, as the bare bands' conductivity masses, averaged over each edge's carriers at 300 K", "program": "The DFT code and BoltzTraP2 26.3.1", "known_error": "In our tests against HSE06 with spin–orbit coupling, r²SCAN's mean masses were 8% off for the electrons of 12 semiconductors and 13% off for the holes of nine, which were mostly too light."}, "notes": ["A carrier's mass is the harmonic mean over directions.", "The distance to the next band is the least at one k-point, among the states within 0.1 eV of the edge.", "Spin–orbit coupling on its heavy atoms can change the masses markedly.", "Coordinates of k are in the reciprocal axes of the conventional cell."], "caution": "The crystal's structure or ground state is in some doubt; see the notes after the results.", "structure": {"cell": {"a": 3.92, "c": 20.69}, "sites": [["Te", "3a", 0, 0, 0], ["Se", "6c", 0, 0, 0.4141]], "relaxed_in": "r²SCAN+rVV10", "starting_structure": "a calculated one from the Open Quantum Materials Database"}, "values": {"electron_mass_mₑ": 0.16, "electron_masses_by_direction_mₑ": {"in the ab plane": 0.12, "along c": 0.42}, "electron_density_of_states_mass_mₑ": 0.17, "effective_density_of_conduction_states_at_300_K_per_cm3": 1.8e+18, "conduction_bottom_at": "zone-boundary point k = (0, 0, 1.5)", "distance_to_the_next_conduction_band_eV": 0.94, "hole_mass_mₑ": 0.58, "hole_masses_by_direction_mₑ": {"in the ab plane": 0.52, "along c": 0.73}, "hole_density_of_states_mass_mₑ": 2.2, "effective_density_of_valence_states_at_300_K_per_cm3": 8.2e+19, "valence_top_at": "near k = (0.08, 0.08, 1.49)", "distance_to_the_next_valence_band_eV": 1.11}, "ground_state": {"method": "r²SCAN+rVV10", "program": "dft", "energy_above_hull_meV_per_atom": 48, "magnetic_order": "none"}, "notes_on_the_results": {"notes": ["The remaining notes are on the crystal's structure and ground state.", "The crystal lies 48 meV per atom above another structure of this formula, one from the Materials Project in space group C2, whose strongest bonds, judged by their lengths, form chains.", "In r²SCAN+rVV10, a gap as narrow as this crystal's is often half the real one, or less."]}, "run_times": {"this_property": ["r²SCAN+rVV10 single point with band energies, 7 runs (3 atoms, 256 k-points): from 5 s (bands at 1 k-point) to 13 s (bands at 237 k-points) on 4 vCPUs, summing to 59 s.", "BoltzTraP2, band interpolation and Boltzmann transport (3 atoms, 2 bands, 769 irreducible k-points): 31 s on 4 vCPUs (Intel Xeon).", "Together these used 6.0 vCPU-minutes."]}}